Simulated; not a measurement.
{"formula": "Nb4MoSb4", "space_group": "I4/m", "property": "Bader charges", "method": {"name": "r²SCAN, with Bader's analysis of the density", "program": "our DFT code", "known_error": "In our tests on over 100 crystals, our DFT code's and VASP's mean charges of an element differed by 0.01 e in the median, and by about 0.3 e at most, in perchlorates, where our DFT code's match a calculation with all the electrons."}, "notes": ["A Bader charge is not an oxidation state: in a salt it's usually smaller, and in an alloy it also counts how the atoms share the space.", "Our own script averages the atoms' charges, and gives any maximum of the density on a bond between two like atoms of a non-metal or metalloid to those atoms.", "Electrons between the atoms, as in an electride, count as an atom's unless the density has a maximum there.", "The values leave out spin–orbit coupling."], "values": {"mean_charges_e": {"Nb": 0.81, "Mo": -0.18, "Sb": -0.76}, "mean_basin_volumes_Å3": {"Nb": 16.1, "Mo": 18.1, "Sb": 27.2}}, "structure": {"cell": {"a": 10.282, "c": 3.618}, "sites": [["Nb", "8h", 0.3155, 0.3795, 0], ["Mo", "2a", 0, 0, 0], ["Sb", "8h", 0.057, 0.2909, 0]], "relaxed_in": "r²SCAN", "starting_structure": "a calculated one, made by putting other elements into a structure from the Materials Project or the Crystallography Open Database and relaxing it with the learned potential PET-OMat"}, "ground_state": {"method": "r²SCAN", "program": "our DFT code", "energy_above_hull_meV_per_atom": 11, "magnetic_order": "none"}, "run_times": {"this_property": ["Our DFT code, r²SCAN single point with Bader charges (9 atoms, 648 k-points): 13 s on 16 vCPUs (AMD EPYC)."]}}